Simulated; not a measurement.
{"formula": "YHfNi2", "space_group": "P4/mmm", "property": "plasma frequency and Fermi velocity", "method": {"name": "r²SCAN", "program": "The DFT code and BoltzTraP2 26.3.1", "known_error": "In our tests on 28 metals, its plasma frequencies missed the measured ones by 13% in the median and were mostly too high, most of all in the magnets Fe and FeSn, at 1.7 and 2.6 times the measured."}, "notes": ["BoltzTraP2 interpolated the bands from 264 irreducible k-points. The sums over the Fermi surface are at 300 K, without spin–orbit coupling. The plasma frequency is Drude's, unscreened. All electrons are taken to have one mean free path λ, which isn't calculated. Correlations that make electrons heavier are left out."], "structure": {"cell": {"a": 3.224, "c": 6.737}, "sites": [["Y", "1a", 0, 0, 0], ["Hf", "1b", 0, 0, 0.5], ["Ni", "2h", 0.5, 0.5, 0.2952]], "relaxed_in": "r²SCAN", "starting_structure": "a calculated one from the Alexandria database"}, "values": {"plasma_frequency_eV": 4.78, "rms_fermi_velocity_1e5_m_per_s": 4.21, "resistivity_times_mean_free_path_1e-16_ohm_m2": 9.79, "lowest_plasma_frequency_eV": 3.87, "highest_plasma_frequency_eV": 5.18, "resistivity_times_mean_free_path_along_best_axis_1e-16_ohm_m2": 8.61, "resistivity_times_mean_free_path_along_worst_axis_1e-16_ohm_m2": 13.5}, "ground_state": {"method": "r²SCAN", "program": "dft", "energy_above_hull_meV_per_atom": 54, "magnetic_order": "none"}, "notes_on_the_results": {"notes": ["The plasma frequency is 5.18 eV in the ab plane and 3.87 along c, with a root mean square of 4.78. On their own k-mesh, these sums have 0.86 states per eV and atom at the Fermi level.", "The resistivity times λ is 8.61 × 10⁻¹⁶ Ω m² in the ab plane and 13.5 along c, with a harmonic mean of 9.79."]}, "run_times": {"this_property": ["r²SCAN single point with band energies, 3 runs (4 atoms, 576 k-points): from 11 s (bands at 108 k-points) to 16 s (bands at 320 k-points) on 4 vCPUs (AMD EPYC), summing to 42 s.", "BoltzTraP2, band interpolation and Boltzmann transport, 2 runs (4 atoms, 4 bands): 6 s (108 irreducible k-points) and 7 s (264 irreducible k-points) on 4 vCPUs (AMD EPYC).", "Together these used 3.7 vCPU-minutes."]}}